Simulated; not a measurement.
{"material": "amorphous Al₀.₆Be₀.₄O₁.₃ on GaN", "family": "amorphous insulators on GaN and silicon carbide", "design": {"channel": "GaN", "host": "Al", "guest": "Be", "share": 0.4, "nitrogen": 0}, "what": "one periodic stack of amorphous Al₀.₆Be₀.₄O₁.₃ and GaN(0001), with two interfaces", "formula": "Al36Be24Ga120H18N120O87", "method": "Quenched from the melt with the learned potential PET-MAD, and partly relaxed in r²SCAN with the channel's inner planes held. The barriers use this stack's line-up, HSE06 edges for the channel, and dielectric-dependent PBE0 edges for the vibrating glass. The channel is two mirrored halves, whose backs are capped with hydrogen and face each other across a gap.", "check_against_measurements": {"summary": "Barriers for holes were compared with 18 photoemission values from three groups, mostly of simple oxides on GaN. A change of insulator within one group's values was 0.63 eV off, against 1.03 eV for predicting no change, but among the metal oxides alone it was hardly better than predicting no change. Barriers for electrons failed the same check (1.6 eV off, no better than no change), and oxynitrides, the interface's own dipole and the other properties are unchecked.", "properties": {"barrier for holes": {"bar": "missed, with an error in a change of 0.63 eV, where 0.5 was allowed and predicting no change gives 1.03", "least_change_taken_as_resolved": "0.65 eV"}}, "failed": {"barrier for electrons": "an error in a change of 1.63 eV, against a bar of 0.50 and 1.60 for predicting no change"}}, "known_limit": "Against 12 measured cases on GaN and SiC, ten of this method's conduction edges were within about 0.8 eV, as often high as low. MgO's was about 3 eV too low, and that of an oxide of Al and Ti 1.5 eV too high. So a change in the barrier for electrons between insulators was no better than predicting none.", "caveats": ["By our own rule, a cell is partly crystallised if its cations' strongest Bragg peak is over half a perfect crystal's. Glassy ones have 0.15 to 0.4 of it, and some lie between.", "The hybrid's gaps of these glasses can miss those of real films by about 2 eV either way. Silica's is 9.9 eV against a measured 8.9 (Afanas'ev and Stesmans, 2000), and MgO's barriers on GaN are 2.3 eV for holes and 0.1 for electrons, against a measured 1.2 and 2.8 (Supardan and colleagues, 2019)."], "against_photoemission": "This very pair wasn't compared. In the check's Al₂O₃ on GaN, the insulator's conduction edge over the channel's valence edge is 0.13 eV above the median of 3 series of measurements (whose values span 0.8 eV), and the barrier for holes is within 0.1 eV of the median of 2 series of measurements (whose values span 0.8 eV). In the check's Al₀.₆₄Ti₀.₃₆O₁.₆₈ on GaN, the insulator's conduction edge over the channel's valence edge is 1.55 eV above one group's measured value, and the barrier for holes is 0.66 eV above one group's measured value. This design may miss by another amount.", "quench_ps": 13.8, "partly_crystallised": false, "strongest_bragg_peak_of_the_cations": 0.152, "barriers_ev": {"electrons": 2.794, "holes": 1.696}, "r2scan_gap_at_one_k_point_ev": 2.099, "largest_force_left_ev_angstrom": 0.102, "structure_from_learned_potential": {"lattice_angstrom": [[9.567, 5.524, 0.0], [-9.567, 5.524, 0.0], [0.0, 0.0, 45.737]], "sites_fractional": [["Ga", 0.0031, 0.4945, 0.6147], ["Ga", 0.1605, 0.821, 0.6153], ["Ga", 0.9991, 0.9956, 0.6137], ["Ga", 0.1649, 0.3278, 0.6095], ["Ga", 0.3338, 0.6654, 0.6132], ["Ga", 0.3218, 0.1506, 0.6133], ["Ga", 0.4929, 0.4851, 0.6156], ["Ga", 0.6693, 0.8297, 0.611], ["Ga", 0.504, 0.9988, 0.6121], ["Ga", 0.6629, 0.3298, 0.6118], ["Ga", 0.8334, 0.6685, 0.6191], ["Ga", 0.8403, 0.1664, 0.6111], ["N", 0.1667, 0.6614, 0.5994], ["N", 0.3321, 0.9881, 0.6002], ["N", 0.163, 0.1598, 0.5974], ["N", 0.3356, 0.499, 0.6001], ["N", 0.5019, 0.8314, 0.5989], ["N", 0.4921, 0.321, 0.5992], ["N", 0.6623, 0.6556, 0.6013], ["N", 0.8345, 0.9975, 0.5982], ["N", 0.669, 0.1655, 0.5989], ["N", 0.8344, 0.501, 0.6025], ["N", 0.9972, 0.8276, 0.6005], ["N", 0.0014, 0.3333, 0.5971], ["Ga", 0.1665, 0.6663, 0.557], ["Ga", 0.3326, 0.9979, 0.5571], ["Ga", 0.166, 0.1649, 0.5558], ["Ga", 0.3345, 0.5006, 0.5569], ["Ga", 0.5001, 0.8331, 0.5563], ["Ga", 0.4982, 0.3317, 0.5567], ["Ga", 0.6665, 0.664, 0.5577], ["Ga", 0.8343, 0.0001, 0.556], ["Ga", 0.6668, 0.1667, 0.5562], ["Ga", 0.8346, 0.5019, 0.5581], ["Ga", 0.9992, 0.8323, 0.5577], ["Ga", 0.0001, 0.3341, 0.5556], ["N", 0.0, 0.5, 0.5427], ["N", 0.1667, 0.8333, 0.5427], ["N", 0.0, 0.0, 0.5427], ["N", 0.1667, 0.3333, 0.5427], ["N", 0.3333, 0.6667, 0.5427], ["N", 0.3333, 0.1667, 0.5427], ["N", 0.5, 0.5, 0.5427], ["N", 0.6667, 0.8333, 0.5427], ["N", 0.5, 0.0, 0.5427], ["N", 0.6667, 0.3333, 0.5427], ["N", 0.8333, 0.6667, 0.5427], ["N", 0.8333, 0.1667, 0.5427], ["Ga", 0.0, 0.5, 0.4999], ["Ga", 0.1667, 0.8333, 0.4999], ["Ga", 0.0, 0.0, 0.4999], ["Ga", 0.1667, 0.3333, 0.4999], ["Ga", 0.3333, 0.6667, 0.4999], ["Ga", 0.3333, 0.1667, 0.4999], ["Ga", 0.5, 0.5, 0.4999], ["Ga", 0.6667, 0.8333, 0.4999], ["Ga", 0.5, 0.0, 0.4999], ["Ga", 0.6667, 0.3333, 0.4999], ["Ga", 0.8333, 0.6667, 0.4999], ["Ga", 0.8333, 0.1667, 0.4999], ["N", 0.1667, 0.6667, 0.4859], ["N", 0.3333, 1.0, 0.4859], ["N", 0.1667, 0.1667, 0.4859], ["N", 0.3333, 0.5, 0.4859], ["N", 0.5, 0.8333, 0.4859], ["N", 0.5, 0.3333, 0.4859], ["N", 0.6667, 0.6667, 0.4859], ["N", 0.8333, 1.0, 0.4859], ["N", 0.6667, 0.1667, 0.4859], ["N", 0.8333, 0.5, 0.4859], ["N", 0.0, 0.8333, 0.4859], ["N", 1.0, 0.3333, 0.4859], ["Ga", 0.1667, 0.6667, 0.4431], ["Ga", 0.3333, 1.0, 0.4431], ["Ga", 0.1667, 0.1667, 0.4431], ["Ga", 0.3333, 0.5, 0.4431], ["Ga", 0.5, 0.8333, 0.4431], ["Ga", 0.5, 0.3333, 0.4431], ["Ga", 0.6667, 0.6667, 0.4431], ["Ga", 0.8333, 1.0, 0.4431], ["Ga", 0.6667, 0.1667, 0.4431], ["Ga", 0.8333, 0.5, 0.4431], ["Ga", 0.0, 0.8333, 0.4431], ["Ga", 1.0, 0.3333, 0.4431], ["N", 0.0, 0.5, 0.4291], ["N", 0.1667, 0.8333, 0.4291], ["N", 0.0, 0.0, 0.4291], ["N", 0.1667, 0.3333, 0.4291], ["N", 0.3333, 0.6667, 0.4291], ["N", 0.3333, 0.1667, 0.4291], ["N", 0.5, 0.5, 0.4291], ["N", 0.6667, 0.8333, 0.4291], ["N", 0.5, 0.0, 0.4291], ["N", 0.6667, 0.3333, 0.4291], ["N", 0.8333, 0.6667, 0.4291], ["N", 0.8333, 0.1667, 0.4291], ["Ga", 0.0, 0.5, 0.3863], ["Ga", 0.1667, 0.8333, 0.3863], ["Ga", 0.0, 0.0, 0.3863], ["Ga", 0.1667, 0.3333, 0.3863], ["Ga", 0.3333, 0.6667, 0.3863], ["Ga", 0.3333, 0.1667, 0.3863], ["Ga", 0.5, 0.5, 0.3863], ["Ga", 0.6667, 0.8333, 0.3863], ["Ga", 0.5, 0.0, 0.3863], ["Ga", 0.6667, 0.3333, 0.3863], ["Ga", 0.8333, 0.6667, 0.3863], ["Ga", 0.8333, 0.1667, 0.3863], ["N", 0.1667, 0.6667, 0.3723], ["N", 0.3333, 1.0, 0.3723], ["N", 0.1667, 0.1667, 0.3723], ["N", 0.3333, 0.5, 0.3723], ["N", 0.5, 0.8333, 0.3723], ["N", 0.5, 0.3333, 0.3723], ["N", 0.6667, 0.6667, 0.3723], ["N", 0.8333, 1.0, 0.3723], ["N", 0.6667, 0.1667, 0.3723], ["N", 0.8333, 0.5, 0.3723], ["N", 0.0, 0.8333, 0.3723], ["N", 1.0, 0.3333, 0.3723], ["H", 0.3333, 1.0, 0.35], ["H", 0.1667, 0.1667, 0.35], ["H", 0.3333, 0.5, 0.35], ["H", 0.5, 0.8333, 0.35], ["H", 0.6667, 0.6667, 0.35], ["H", 0.6667, 0.1667, 0.35], ["H", 0.8333, 0.5, 0.35], ["H", 0.0, 0.8333, 0.35], ["H", 1.0, 0.3333, 0.35], ["Ga", 0.0008, 0.4956, 0.0025], ["Ga", 0.1749, 0.8316, 0.9998], ["Ga", 0.0131, 0.0057, 0.9968], ["Ga", 0.1576, 0.3201, 0.999], ["Ga", 0.3344, 0.661, 0.0002], ["Ga", 0.3374, 0.1748, 0.001], ["Ga", 0.5012, 0.4978, 0.0026], ["Ga", 0.6683, 0.8286, 0.0002], ["Ga", 0.501, 0.9934, 0.9979], ["Ga", 0.6628, 0.3321, 0.0051], ["Ga", 0.8428, 0.6676, 0.9986], ["Ga", 0.8302, 0.1662, 0.0023], ["N", 0.1704, 0.6649, 0.0144], ["N", 0.3386, 0.0027, 0.0118], ["N", 0.1664, 0.1628, 0.0153], ["N", 0.3274, 0.4913, 0.013], ["N", 0.5016, 0.8293, 0.0141], ["N", 0.4998, 0.3355, 0.0175], ["N", 0.6749, 0.667, 0.0137], ["N", 0.8383, 0.9981, 0.0113], ["N", 0.6606, 0.1597, 0.0153], ["N", 0.8352, 0.5009, 0.0145], ["N", 0.0079, 0.8359, 0.0126], ["N", 0.9973, 0.3301, 0.0155], ["Ga", 0.1676, 0.6668, 0.0571], ["Ga", 0.3345, 0.0007, 0.0559], ["Ga", 0.1661, 0.166, 0.057], ["Ga", 0.3316, 0.4982, 0.0564], ["Ga", 0.5003, 0.8333, 0.0567], ["Ga", 0.4991, 0.3333, 0.0587], ["Ga", 0.6685, 0.6669, 0.0567], ["Ga", 0.835, 0.9994, 0.0559], ["Ga", 0.6651, 0.1646, 0.0575], ["Ga", 0.834, 0.5014, 0.0573], ["Ga", 0.0012, 0.8345, 0.056], ["Ga", 0.0001, 0.333, 0.0576], ["N", 0.0, 0.5, 0.0708], ["N", 0.1667, 0.8333, 0.0708], ["N", 0.0, 0.0, 0.0708], ["N", 0.1667, 0.3333, 0.0708], ["N", 0.3333, 0.6667, 0.0708], ["N", 0.3333, 0.1667, 0.0708], ["N", 0.5, 0.5, 0.0708], ["N", 0.6667, 0.8333, 0.0708], ["N", 0.5, 0.0, 0.0708], ["N", 0.6667, 0.3333, 0.0708], ["N", 0.8333, 0.6667, 0.0708], ["N", 0.8333, 0.1667, 0.0708], ["Ga", 0.0, 0.5, 0.1136], ["Ga", 0.1667, 0.8333, 0.1136], ["Ga", 0.0, 0.0, 0.1136], ["Ga", 0.1667, 0.3333, 0.1136], ["Ga", 0.3333, 0.6667, 0.1136], ["Ga", 0.3333, 0.1667, 0.1136], ["Ga", 0.5, 0.5, 0.1136], ["Ga", 0.6667, 0.8333, 0.1136], ["Ga", 0.5, 0.0, 0.1136], ["Ga", 0.6667, 0.3333, 0.1136], ["Ga", 0.8333, 0.6667, 0.1136], ["Ga", 0.8333, 0.1667, 0.1136], ["N", 0.1667, 0.6667, 0.1276], ["N", 0.3333, 1.0, 0.1276], ["N", 0.1667, 0.1667, 0.1276], ["N", 0.3333, 0.5, 0.1276], ["N", 0.5, 0.8333, 0.1276], ["N", 0.5, 0.3333, 0.1276], ["N", 0.6667, 0.6667, 0.1276], ["N", 0.8333, 1.0, 0.1276], ["N", 0.6667, 0.1667, 0.1276], ["N", 0.8333, 0.5, 0.1276], ["N", 0.0, 0.8333, 0.1276], ["N", 1.0, 0.3333, 0.1276], ["Ga", 0.1667, 0.6667, 0.1704], ["Ga", 0.3333, 1.0, 0.1704], ["Ga", 0.1667, 0.1667, 0.1704], ["Ga", 0.3333, 0.5, 0.1704], ["Ga", 0.5, 0.8333, 0.1704], ["Ga", 0.5, 0.3333, 0.1704], ["Ga", 0.6667, 0.6667, 0.1704], ["Ga", 0.8333, 1.0, 0.1704], ["Ga", 0.6667, 0.1667, 0.1704], ["Ga", 0.8333, 0.5, 0.1704], ["Ga", 0.0, 0.8333, 0.1704], ["Ga", 1.0, 0.3333, 0.1704], ["N", 0.0, 0.5, 0.1843], ["N", 0.1667, 0.8333, 0.1843], ["N", 0.0, 0.0, 0.1843], ["N", 0.1667, 0.3333, 0.1843], ["N", 0.3333, 0.6667, 0.1843], ["N", 0.3333, 0.1667, 0.1843], ["N", 0.5, 0.5, 0.1843], ["N", 0.6667, 0.8333, 0.1843], ["N", 0.5, 0.0, 0.1843], ["N", 0.6667, 0.3333, 0.1843], ["N", 0.8333, 0.6667, 0.1843], ["N", 0.8333, 0.1667, 0.1843], ["Ga", 0.0, 0.5, 0.2271], ["Ga", 0.1667, 0.8333, 0.2271], ["Ga", 0.0, 0.0, 0.2271], ["Ga", 0.1667, 0.3333, 0.2271], ["Ga", 0.3333, 0.6667, 0.2271], ["Ga", 0.3333, 0.1667, 0.2271], ["Ga", 0.5, 0.5, 0.2271], ["Ga", 0.6667, 0.8333, 0.2271], ["Ga", 0.5, 0.0, 0.2271], ["Ga", 0.6667, 0.3333, 0.2271], ["Ga", 0.8333, 0.6667, 0.2271], ["Ga", 0.8333, 0.1667, 0.2271], ["N", 0.1667, 0.6667, 0.2411], ["N", 0.3333, 1.0, 0.2411], ["N", 0.1667, 0.1667, 0.2411], ["N", 0.3333, 0.5, 0.2411], ["N", 0.5, 0.8333, 0.2411], ["N", 0.5, 0.3333, 0.2411], ["N", 0.6667, 0.6667, 0.2411], ["N", 0.8333, 1.0, 0.2411], ["N", 0.6667, 0.1667, 0.2411], ["N", 0.8333, 0.5, 0.2411], ["N", 0.0, 0.8333, 0.2411], ["N", 1.0, 0.3333, 0.2411], ["H", 0.3333, 1.0, 0.2634], ["H", 0.1667, 0.1667, 0.2634], ["H", 0.3333, 0.5, 0.2634], ["H", 0.5, 0.8333, 0.2634], ["H", 0.6667, 0.6667, 0.2634], ["H", 0.6667, 0.1667, 0.2634], ["H", 0.8333, 0.5, 0.2634], ["H", 0.0, 0.8333, 0.2634], ["H", 1.0, 0.3333, 0.2634], ["O", 0.406, 0.3416, 0.8665], ["O", 0.6264, 0.6861, 0.7998], ["Be", 0.3425, 0.2945, 0.7531], ["Be", 0.8768, 0.9481, 0.8322], ["O", 0.9262, 0.8149, 0.7139], ["Al", 0.8203, 0.8599, 0.6735], ["O", 0.4962, 0.9471, 0.9564], ["Al", 0.4345, 0.1104, 0.7502], ["O", 0.8798, 0.8471, 0.9016], ["O", 0.0351, 0.2364, 0.7927], ["Al", 0.7751, 0.3896, 0.7131], ["O", 0.6368, 0.3022, 0.6528], ["Al", 0.7802, 0.9315, 0.8929], ["Be", 0.575, 0.3887, 0.6694], ["O", 0.0031, 0.5056, 0.9627], ["O", 0.1495, 0.3004, 0.649], ["O", 0.0632, 0.9992, 0.9555], ["Al", 0.1011, 0.886, 0.7327], ["O", 0.9024, 0.4068, 0.7418], ["O", 0.4704, 0.1328, 0.8756], ["O", 0.7105, 0.1312, 0.8738], ["O", 0.7593, 0.556, 0.7464], ["O", 0.6241, 0.3174, 0.9661], ["O", 0.3274, 0.5196, 0.7949], ["Al", 0.2885, 0.0767, 0.8023], ["Be", 0.4498, 0.8491, 0.8284], ["Al", 0.2213, 0.1628, 0.9336], ["Al", 0.2849, 0.6081, 0.8213], ["Al", 0.3167, 0.6381, 0.6894], ["Al", 0.7938, 0.3578, 0.8316], ["O", 0.679, 0.7085, 0.6995], ["Be", 0.578, 0.116, 0.8568], ["Be", 0.6088, 0.4244, 0.7445], ["Be", 0.3078, 0.3719, 0.67], ["Be", 0.5782, 0.1169, 0.8064], ["Be", 0.2297, 0.9267, 0.9365], ["O", 0.8238, 0.4384, 0.7957], ["Al", 0.8788, 0.937, 0.7331], ["Al", 0.8524, 0.1222, 0.787], ["Be", 0.5048, 0.3617, 0.9531], ["O", 0.2886, 0.9286, 0.7483], ["O", 0.513, 0.3553, 0.919], ["O", 0.8256, 0.9618, 0.8012], ["O", 0.1931, 0.6172, 0.759], ["O", 0.7466, 0.2179, 0.701], ["Be", 0.7193, 0.8211, 0.7855], ["Be", 0.2956, 0.5623, 0.763], ["O", 0.4604, 0.5973, 0.9073], ["O", 0.2066, 0.8061, 0.9589], ["O", 0.1923, 0.9729, 0.7001], ["Al", 0.2242, 0.2033, 0.8629], ["Be", 0.1855, 0.3361, 0.709], ["O", 0.2361, 0.0758, 0.6487], ["Al", 0.4927, 0.5604, 0.7802], ["Be", 0.024, 0.3362, 0.6639], ["Al", 0.4102, 0.414, 0.9009], ["O", 0.0394, 0.714, 0.7544], ["O", 0.7748, 0.1633, 0.9623], ["O", 0.942, 0.3259, 0.9158], ["O", 0.5663, 0.0008, 0.831], ["Al", 0.104, 0.1773, 0.7645], ["O", 0.7066, 0.1474, 0.7818], ["Al", 0.7969, 0.6376, 0.7009], ["Al", 0.4907, 0.188, 0.9112], ["O", 0.3423, 0.2514, 0.9654], ["Al", 0.0477, 0.9122, 0.8801], ["O", 0.5516, 0.0145, 0.6543], ["O", 0.405, 0.7203, 0.8515], ["O", 0.98, 0.0002, 0.6542], ["O", 0.1801, 0.8904, 0.8016], ["Be", 0.1793, 0.9347, 0.6679], ["Al", 0.798, 0.2901, 0.8919], ["Be", 0.0617, 0.6213, 0.6746], ["O", 0.2566, 0.1852, 0.7803], ["O", 0.169, 0.6417, 0.701], ["O", 0.0405, 0.4903, 0.6539], ["O", 0.8999, 0.6988, 0.808], ["O", 0.6525, 0.4418, 0.699], ["O", 0.3359, 0.0752, 0.9308], ["Al", 0.8778, 0.1678, 0.7113], ["O", 0.6081, 0.2411, 0.8313], ["Al", 0.5808, 0.7381, 0.7254], ["Al", 0.8725, 0.6077, 0.7768], ["O", 0.444, 0.6263, 0.7484], ["Be", 0.0079, 0.4671, 0.9303], ["Al", 0.9586, 0.8429, 0.9352], ["O", 0.9017, 0.1211, 0.7479], ["Al", 0.6937, 0.1841, 0.664], ["O", 0.3607, 0.6674, 0.9591], ["O", 0.1534, 0.0825, 0.893], ["O", 0.716, 0.8397, 0.7513], ["Al", 0.0486, 0.3165, 0.8273], ["Al", 0.0428, 0.8116, 0.8268], ["Al", 0.933, 0.202, 0.9405], ["O", 0.8306, 0.0395, 0.9243], ["O", 0.2491, 0.3175, 0.9168], ["O", 0.5277, 0.517, 0.9623], ["O", 0.838, 0.4198, 0.8667], ["O", 0.8327, 0.9947, 0.7], ["O", 0.1011, 0.7896, 0.8625], ["O", 0.8556, 0.2135, 0.6504], ["O", 0.0298, 0.5975, 0.9158], ["O", 0.3031, 0.4772, 0.6922], ["O", 0.215, 0.3226, 0.7423], ["Al", 0.6527, 0.9621, 0.9399], ["Al", 0.7668, 0.3141, 0.7677], ["O", 0.1028, 0.2428, 0.8524], ["O", 0.4831, 0.7896, 0.7018], ["Be", 0.7519, 0.0807, 0.8466], ["O", 0.2201, 0.224, 0.6898], ["O", 0.6499, 0.8119, 0.9586], ["O", 0.662, 0.2217, 0.9194], ["O", 0.0635, 0.2384, 0.9647], ["Al", 0.5013, 0.6447, 0.9456], ["O", 0.625, 0.2822, 0.7445], ["Be", 0.4501, 0.2279, 0.8522], ["Be", 0.3457, 0.7944, 0.9457], ["O", 0.6788, 0.8524, 0.6513], ["O", 0.3723, 0.7085, 0.6528], ["O", 0.45, 0.1003, 0.7882], ["O", 0.0471, 0.0016, 0.7501], ["O", 0.1037, 0.8514, 0.9148], ["O", 0.9091, 0.6969, 0.9583], ["O", 0.6007, 0.8669, 0.9046], ["O", 0.8555, 0.2257, 0.8274], ["Al", 0.5331, 0.8523, 0.6658], ["O", 0.299, 0.1312, 0.8378], ["O", 0.7926, 0.9686, 0.8562], ["O", 0.3149, 0.7688, 0.9079], ["O", 0.0318, 0.3059, 0.698], ["O", 0.4907, 0.4178, 0.7629], ["O", 0.8257, 0.7009, 0.659], ["Al", 0.2289, 0.7898, 0.7753], ["Al", 0.1461, 0.733, 0.8943], ["Be", 0.1316, 0.1386, 0.6617], ["Be", 0.6931, 0.2448, 0.9513], ["Be", 0.0218, 0.6464, 0.9486], ["O", 0.996, 0.9274, 0.8436], ["O", 0.3373, 0.7747, 0.8041], ["O", 0.1163, 0.4952, 0.8311], ["O", 0.9198, 0.5625, 0.6994], ["Al", 0.0553, 0.5785, 0.732], ["O", 0.371, 0.1981, 0.7297], ["Al", 0.4397, 0.7347, 0.8894], ["O", 0.1315, 0.7854, 0.6555], ["O", 0.4598, 0.4144, 0.6545], ["Be", 0.2662, 0.1321, 0.7053]]}, "structure_after_r2scan": {"lattice_angstrom": [[9.567, 5.524, 0.0], [-9.567, 5.524, 0.0], [0.0, 0.0, 45.737]], "sites_fractional": [["Ga", 0.0032, 0.4975, 0.6146], ["Ga", 0.1611, 0.8243, 0.6153], ["Ga", 0.9998, 0.9991, 0.6138], ["Ga", 0.1651, 0.3308, 0.6095], ["Ga", 0.3345, 0.6687, 0.6132], ["Ga", 0.3231, 0.1543, 0.6133], ["Ga", 0.4926, 0.4881, 0.6151], ["Ga", 0.6695, 0.8324, 0.6111], ["Ga", 0.5044, 0.0015, 0.6122], ["Ga", 0.6625, 0.3318, 0.6114], ["Ga", 0.8333, 0.6717, 0.6184], ["Ga", 0.8399, 0.1693, 0.6113], ["N", 0.1672, 0.6645, 0.5994], ["N", 0.3327, 0.9913, 0.6002], ["N", 0.1639, 0.163, 0.5974], ["N", 0.3355, 0.502, 0.5999], ["N", 0.5024, 0.8343, 0.5988], ["N", 0.4923, 0.3241, 0.5989], ["N", 0.6622, 0.6585, 0.6011], ["N", 0.8349, 0.0004, 0.5984], ["N", 0.6691, 0.1676, 0.5986], ["N", 0.8343, 0.5033, 0.6022], ["N", 0.9979, 0.831, 0.6004], ["N", 0.0013, 0.3358, 0.5972], ["Ga", 0.1667, 0.6667, 0.557], ["Ga", 0.3327, 0.9984, 0.5572], ["Ga", 0.166, 0.1654, 0.5559], ["Ga", 0.3346, 0.5011, 0.5569], ["Ga", 0.5002, 0.8336, 0.5564], ["Ga", 0.4981, 0.332, 0.5566], ["Ga", 0.6665, 0.6645, 0.5577], ["Ga", 0.8345, 0.0006, 0.5562], ["Ga", 0.6669, 0.1667, 0.5562], ["Ga", 0.8346, 0.5021, 0.5581], ["Ga", 0.9994, 0.8328, 0.5577], ["Ga", 0.0001, 0.3343, 0.5557], ["N", 0.0, 0.5, 0.5427], ["N", 0.1667, 0.8333, 0.5427], ["N", 0.0, 0.0, 0.5427], ["N", 0.1667, 0.3333, 0.5427], ["N", 0.3333, 0.6667, 0.5427], ["N", 0.3333, 0.1667, 0.5427], ["N", 0.5, 0.5, 0.5427], ["N", 0.6667, 0.8333, 0.5427], ["N", 0.5, 0.0, 0.5427], ["N", 0.6667, 0.3333, 0.5427], ["N", 0.8333, 0.6667, 0.5427], ["N", 0.8333, 0.1667, 0.5427], ["Ga", 0.0, 0.5, 0.4999], ["Ga", 0.1667, 0.8333, 0.4999], ["Ga", 0.0, 0.0, 0.4999], ["Ga", 0.1667, 0.3333, 0.4999], ["Ga", 0.3333, 0.6667, 0.4999], ["Ga", 0.3333, 0.1667, 0.4999], ["Ga", 0.5, 0.5, 0.4999], ["Ga", 0.6667, 0.8333, 0.4999], ["Ga", 0.5, 0.0, 0.4999], ["Ga", 0.6667, 0.3333, 0.4999], ["Ga", 0.8333, 0.6667, 0.4999], ["Ga", 0.8333, 0.1667, 0.4999], ["N", 0.1667, 0.6667, 0.4859], ["N", 0.3333, 1.0, 0.4859], ["N", 0.1667, 0.1667, 0.4859], ["N", 0.3333, 0.5, 0.4859], ["N", 0.5, 0.8333, 0.4859], ["N", 0.5, 0.3333, 0.4859], ["N", 0.6667, 0.6667, 0.4859], ["N", 0.8333, 1.0, 0.4859], ["N", 0.6667, 0.1667, 0.4859], ["N", 0.8333, 0.5, 0.4859], ["N", 0.0, 0.8333, 0.4859], ["N", 1.0, 0.3333, 0.4859], ["Ga", 0.1667, 0.6667, 0.4431], ["Ga", 0.3333, 1.0, 0.4431], ["Ga", 0.1667, 0.1667, 0.4431], ["Ga", 0.3333, 0.5, 0.4431], ["Ga", 0.5, 0.8333, 0.4431], ["Ga", 0.5, 0.3333, 0.4431], ["Ga", 0.6667, 0.6667, 0.4431], ["Ga", 0.8333, 1.0, 0.4431], ["Ga", 0.6667, 0.1667, 0.4431], ["Ga", 0.8333, 0.5, 0.4431], ["Ga", 0.0, 0.8333, 0.4431], ["Ga", 1.0, 0.3333, 0.4431], ["N", 0.0, 0.5, 0.4291], ["N", 0.1667, 0.8333, 0.4291], ["N", 0.0, 0.0, 0.4291], ["N", 0.1667, 0.3333, 0.4291], ["N", 0.3333, 0.6667, 0.4291], ["N", 0.3333, 0.1667, 0.4291], ["N", 0.5, 0.5, 0.4291], ["N", 0.6667, 0.8333, 0.4291], ["N", 0.5, 0.0, 0.4291], ["N", 0.6667, 0.3333, 0.4291], ["N", 0.8333, 0.6667, 0.4291], ["N", 0.8333, 0.1667, 0.4291], ["Ga", 0.0, 0.5, 0.3863], ["Ga", 0.1667, 0.8333, 0.3863], ["Ga", 0.0, 0.0, 0.3863], ["Ga", 0.1667, 0.3333, 0.3863], ["Ga", 0.3333, 0.6667, 0.3863], ["Ga", 0.3333, 0.1667, 0.3863], ["Ga", 0.5, 0.5, 0.3863], ["Ga", 0.6667, 0.8333, 0.3863], ["Ga", 0.5, 0.0, 0.3863], ["Ga", 0.6667, 0.3333, 0.3863], ["Ga", 0.8333, 0.6667, 0.3863], ["Ga", 0.8333, 0.1667, 0.3863], ["N", 0.1667, 0.6667, 0.3723], ["N", 0.3333, 1.0, 0.3723], ["N", 0.1667, 0.1667, 0.3723], ["N", 0.3333, 0.5, 0.3723], ["N", 0.5, 0.8333, 0.3723], ["N", 0.5, 0.3333, 0.3723], ["N", 0.6667, 0.6667, 0.3723], ["N", 0.8333, 1.0, 0.3723], ["N", 0.6667, 0.1667, 0.3723], ["N", 0.8333, 0.5, 0.3723], ["N", 0.0, 0.8333, 0.3723], ["N", 1.0, 0.3333, 0.3723], ["H", 0.3333, 1.0, 0.35], ["H", 0.1667, 0.1667, 0.35], ["H", 0.3333, 0.5, 0.35], ["H", 0.5, 0.8333, 0.35], ["H", 0.6667, 0.6667, 0.35], ["H", 0.6667, 0.1667, 0.35], ["H", 0.8333, 0.5, 0.35], ["H", 0.0, 0.8333, 0.35], ["H", 1.0, 0.3333, 0.35], ["Ga", 0.9989, 0.4995, 0.0017], ["Ga", 0.1756, 0.8363, 0.9992], ["Ga", 0.012, 0.0085, 0.9969], ["Ga", 0.1572, 0.3235, 0.9985], ["Ga", 0.3336, 0.665, 0.0], ["Ga", 0.3363, 0.1783, 0.0007], ["Ga", 0.4998, 0.5016, 0.0024], ["Ga", 0.6668, 0.8326, 0.0], ["Ga", 0.5003, 0.9977, 0.9977], ["Ga", 0.6615, 0.3352, 0.0047], ["Ga", 0.8398, 0.6714, 0.9991], ["Ga", 0.8315, 0.1714, 0.0016], ["N", 0.1687, 0.6676, 0.0139], ["N", 0.3388, 0.0073, 0.0123], ["N", 0.1652, 0.166, 0.0152], ["N", 0.3265, 0.4951, 0.013], ["N", 0.5006, 0.833, 0.0142], ["N", 0.4989, 0.3392, 0.0174], ["N", 0.6732, 0.671, 0.0139], ["N", 0.8374, 0.002, 0.0113], ["N", 0.6613, 0.1638, 0.0151], ["N", 0.8339, 0.5047, 0.0145], ["N", 0.0072, 0.8383, 0.0125], ["N", 0.9974, 0.3351, 0.0153], ["Ga", 0.1673, 0.6671, 0.0567], ["Ga", 0.3349, 0.0016, 0.0559], ["Ga", 0.166, 0.1664, 0.0569], ["Ga", 0.3312, 0.4986, 0.0563], ["Ga", 0.5001, 0.8338, 0.0566], ["Ga", 0.499, 0.3336, 0.0585], ["Ga", 0.6683, 0.6675, 0.0568], ["Ga", 0.8348, 0.0001, 0.0557], ["Ga", 0.6651, 0.165, 0.0572], ["Ga", 0.8339, 0.5016, 0.0571], ["Ga", 0.0014, 0.8348, 0.0558], ["Ga", 0.0002, 0.3337, 0.0572], ["N", 0.0, 0.5, 0.0708], ["N", 0.1667, 0.8333, 0.0708], ["N", 0.0, 0.0, 0.0708], ["N", 0.1667, 0.3333, 0.0708], ["N", 0.3333, 0.6667, 0.0708], ["N", 0.3333, 0.1667, 0.0708], ["N", 0.5, 0.5, 0.0708], ["N", 0.6667, 0.8333, 0.0708], ["N", 0.5, 0.0, 0.0708], ["N", 0.6667, 0.3333, 0.0708], ["N", 0.8333, 0.6667, 0.0708], ["N", 0.8333, 0.1667, 0.0708], ["Ga", 0.0, 0.5, 0.1136], ["Ga", 0.1667, 0.8333, 0.1136], ["Ga", 0.0, 0.0, 0.1136], ["Ga", 0.1667, 0.3333, 0.1136], ["Ga", 0.3333, 0.6667, 0.1136], ["Ga", 0.3333, 0.1667, 0.1136], ["Ga", 0.5, 0.5, 0.1136], ["Ga", 0.6667, 0.8333, 0.1136], ["Ga", 0.5, 0.0, 0.1136], ["Ga", 0.6667, 0.3333, 0.1136], ["Ga", 0.8333, 0.6667, 0.1136], ["Ga", 0.8333, 0.1667, 0.1136], ["N", 0.1667, 0.6667, 0.1276], ["N", 0.3333, 1.0, 0.1276], ["N", 0.1667, 0.1667, 0.1276], ["N", 0.3333, 0.5, 0.1276], ["N", 0.5, 0.8333, 0.1276], ["N", 0.5, 0.3333, 0.1276], ["N", 0.6667, 0.6667, 0.1276], ["N", 0.8333, 1.0, 0.1276], ["N", 0.6667, 0.1667, 0.1276], ["N", 0.8333, 0.5, 0.1276], ["N", 0.0, 0.8333, 0.1276], ["N", 1.0, 0.3333, 0.1276], ["Ga", 0.1667, 0.6667, 0.1704], ["Ga", 0.3333, 1.0, 0.1704], ["Ga", 0.1667, 0.1667, 0.1704], ["Ga", 0.3333, 0.5, 0.1704], ["Ga", 0.5, 0.8333, 0.1704], ["Ga", 0.5, 0.3333, 0.1704], ["Ga", 0.6667, 0.6667, 0.1704], ["Ga", 0.8333, 1.0, 0.1704], ["Ga", 0.6667, 0.1667, 0.1704], ["Ga", 0.8333, 0.5, 0.1704], ["Ga", 0.0, 0.8333, 0.1704], ["Ga", 1.0, 0.3333, 0.1704], ["N", 0.0, 0.5, 0.1843], ["N", 0.1667, 0.8333, 0.1843], ["N", 0.0, 0.0, 0.1843], ["N", 0.1667, 0.3333, 0.1843], ["N", 0.3333, 0.6667, 0.1843], ["N", 0.3333, 0.1667, 0.1843], ["N", 0.5, 0.5, 0.1843], ["N", 0.6667, 0.8333, 0.1843], ["N", 0.5, 0.0, 0.1843], ["N", 0.6667, 0.3333, 0.1843], ["N", 0.8333, 0.6667, 0.1843], ["N", 0.8333, 0.1667, 0.1843], ["Ga", 0.0, 0.5, 0.2271], ["Ga", 0.1667, 0.8333, 0.2271], ["Ga", 0.0, 0.0, 0.2271], ["Ga", 0.1667, 0.3333, 0.2271], ["Ga", 0.3333, 0.6667, 0.2271], ["Ga", 0.3333, 0.1667, 0.2271], ["Ga", 0.5, 0.5, 0.2271], ["Ga", 0.6667, 0.8333, 0.2271], ["Ga", 0.5, 0.0, 0.2271], ["Ga", 0.6667, 0.3333, 0.2271], ["Ga", 0.8333, 0.6667, 0.2271], ["Ga", 0.8333, 0.1667, 0.2271], ["N", 0.1667, 0.6667, 0.2411], ["N", 0.3333, 1.0, 0.2411], ["N", 0.1667, 0.1667, 0.2411], ["N", 0.3333, 0.5, 0.2411], ["N", 0.5, 0.8333, 0.2411], ["N", 0.5, 0.3333, 0.2411], ["N", 0.6667, 0.6667, 0.2411], ["N", 0.8333, 1.0, 0.2411], ["N", 0.6667, 0.1667, 0.2411], ["N", 0.8333, 0.5, 0.2411], ["N", 0.0, 0.8333, 0.2411], ["N", 1.0, 0.3333, 0.2411], ["H", 0.3333, 1.0, 0.2634], ["H", 0.1667, 0.1667, 0.2634], ["H", 0.3333, 0.5, 0.2634], ["H", 0.5, 0.8333, 0.2634], ["H", 0.6667, 0.6667, 0.2634], ["H", 0.6667, 0.1667, 0.2634], ["H", 0.8333, 0.5, 0.2634], ["H", 0.0, 0.8333, 0.2634], ["H", 1.0, 0.3333, 0.2634], ["O", 0.4012, 0.3489, 0.8664], ["O", 0.6208, 0.6965, 0.8005], ["Be", 0.3375, 0.3003, 0.754], ["Be", 0.8714, 0.953, 0.832], ["O", 0.9221, 0.8246, 0.7118], ["Al", 0.8236, 0.8696, 0.6738], ["O", 0.5002, 0.9568, 0.9564], ["Al", 0.4318, 0.1177, 0.7504], ["O", 0.8771, 0.8543, 0.9013], ["O", 0.0315, 0.2462, 0.7924], ["Al", 0.7734, 0.4009, 0.7131], ["O", 0.6304, 0.3018, 0.6519], ["Al", 0.7753, 0.9364, 0.8925], ["Be", 0.5725, 0.3918, 0.6684], ["O", 0.9804, 0.4993, 0.9617], ["O", 0.1492, 0.3063, 0.6489], ["O", 0.0591, 0.0039, 0.9559], ["Al", 0.0964, 0.8934, 0.7318], ["O", 0.9014, 0.4152, 0.7413], ["O", 0.469, 0.1428, 0.8752], ["O", 0.7071, 0.1393, 0.8736], ["O", 0.7535, 0.5578, 0.7476], ["O", 0.6201, 0.3215, 0.966], ["O", 0.3222, 0.53, 0.7953], ["Al", 0.2833, 0.0827, 0.8023], ["Be", 0.4469, 0.8583, 0.8282], ["Al", 0.2207, 0.1711, 0.9328], ["Al", 0.2787, 0.618, 0.8216], ["Al", 0.3167, 0.6451, 0.6894], ["Al", 0.7911, 0.3655, 0.8312], ["O", 0.6745, 0.7125, 0.6988], ["Be", 0.5764, 0.1269, 0.8563], ["Be", 0.6062, 0.4286, 0.7494], ["Be", 0.3077, 0.3786, 0.6702], ["Be", 0.5747, 0.1256, 0.8061], ["Be", 0.2309, 0.9368, 0.9367], ["O", 0.8247, 0.446, 0.7955], ["Al", 0.8747, 0.9448, 0.7326], ["Al", 0.8489, 0.1302, 0.7873], ["Be", 0.5008, 0.3678, 0.953], ["O", 0.287, 0.9369, 0.7481], ["O", 0.51, 0.3641, 0.9189], ["O", 0.8234, 0.9693, 0.8009], ["O", 0.1904, 0.6278, 0.7589], ["O", 0.7449, 0.2274, 0.701], ["Be", 0.716, 0.8283, 0.7853], ["Be", 0.2946, 0.5755, 0.7635], ["O", 0.4567, 0.6048, 0.9072], ["O", 0.2233, 0.8297, 0.9598], ["O", 0.1931, 0.9817, 0.7], ["Al", 0.2199, 0.2107, 0.8624], ["Be", 0.184, 0.3431, 0.7091], ["O", 0.2383, 0.0837, 0.6488], ["Al", 0.4875, 0.568, 0.7814], ["Be", 0.0233, 0.3426, 0.664], ["Al", 0.4068, 0.4225, 0.9006], ["O", 0.0354, 0.7235, 0.7536], ["O", 0.775, 0.1719, 0.9618], ["O", 0.944, 0.3318, 0.9144], ["O", 0.5643, 0.0101, 0.8307], ["Al", 0.0978, 0.1839, 0.7643], ["O", 0.7035, 0.1553, 0.7815], ["Al", 0.7943, 0.6444, 0.6979], ["Al", 0.491, 0.1989, 0.9106], ["O", 0.3387, 0.2567, 0.9654], ["Al", 0.0447, 0.9201, 0.88], ["O", 0.5529, 0.0186, 0.6542], ["O", 0.3996, 0.7298, 0.8516], ["O", 0.9815, 0.0074, 0.6542], ["O", 0.1757, 0.8965, 0.8018], ["Be", 0.182, 0.9429, 0.6678], ["Al", 0.7974, 0.2988, 0.8912], ["Be", 0.0635, 0.6299, 0.6743], ["O", 0.2479, 0.1884, 0.7804], ["O", 0.1697, 0.6497, 0.7007], ["O", 0.0404, 0.4968, 0.6539], ["O", 0.8961, 0.7061, 0.8079], ["O", 0.6586, 0.4524, 0.6962], ["O", 0.3344, 0.0854, 0.9297], ["Al", 0.875, 0.1766, 0.7114], ["O", 0.6052, 0.2502, 0.8309], ["Al", 0.5781, 0.7404, 0.7254], ["Al", 0.8719, 0.6156, 0.7768], ["O", 0.4416, 0.6313, 0.7488], ["Be", 0.0076, 0.4717, 0.9293], ["Al", 0.9548, 0.8502, 0.9351], ["O", 0.8985, 0.128, 0.7479], ["Al", 0.6922, 0.1897, 0.6641], ["O", 0.36, 0.6746, 0.9592], ["O", 0.1494, 0.0911, 0.8929], ["O", 0.7138, 0.8437, 0.751], ["Al", 0.045, 0.3254, 0.827], ["Al", 0.0386, 0.8177, 0.827], ["Al", 0.9315, 0.2081, 0.9396], ["O", 0.8275, 0.0452, 0.9237], ["O", 0.2475, 0.3275, 0.9175], ["O", 0.5247, 0.5229, 0.9623], ["O", 0.8338, 0.4276, 0.8663], ["O", 0.8281, 0.0033, 0.6997], ["O", 0.0959, 0.7963, 0.8631], ["O", 0.8541, 0.2202, 0.6503], ["O", 0.0136, 0.598, 0.915], ["O", 0.3022, 0.484, 0.6922], ["O", 0.2122, 0.3284, 0.7423], ["Al", 0.6521, 0.9673, 0.9398], ["Al", 0.7674, 0.3224, 0.7673], ["O", 0.1012, 0.2541, 0.8522], ["O", 0.4825, 0.7956, 0.702], ["Be", 0.7461, 0.0867, 0.8464], ["O", 0.2191, 0.2309, 0.6898], ["O", 0.6488, 0.817, 0.9586], ["O", 0.6638, 0.236, 0.9189], ["O", 0.059, 0.2452, 0.9647], ["Al", 0.4991, 0.6507, 0.9454], ["O", 0.6218, 0.2898, 0.745], ["Be", 0.4463, 0.2362, 0.8519], ["Be", 0.3451, 0.804, 0.9462], ["O", 0.6806, 0.8584, 0.6512], ["O", 0.3745, 0.714, 0.6528], ["O", 0.4453, 0.1078, 0.7883], ["O", 0.0429, 0.0087, 0.749], ["O", 0.1009, 0.8582, 0.9155], ["O", 0.8927, 0.6982, 0.9575], ["O", 0.5961, 0.873, 0.9046], ["O", 0.8514, 0.2316, 0.8272], ["Al", 0.5355, 0.8573, 0.6661], ["O", 0.2952, 0.1382, 0.8378], ["O", 0.7874, 0.9745, 0.856], ["O", 0.3074, 0.7719, 0.9082], ["O", 0.03, 0.312, 0.6979], ["O", 0.4849, 0.4217, 0.7659], ["O", 0.8258, 0.7084, 0.658], ["Al", 0.2265, 0.7996, 0.7751], ["Al", 0.1384, 0.7381, 0.8952], ["Be", 0.1326, 0.1462, 0.6616], ["Be", 0.691, 0.2506, 0.9509], ["Be", 0.9669, 0.6183, 0.9462], ["O", 0.9927, 0.9349, 0.8435], ["O", 0.3344, 0.7844, 0.8039], ["O", 0.1096, 0.504, 0.8309], ["O", 0.9212, 0.5734, 0.6994], ["Al", 0.0536, 0.5883, 0.7313], ["O", 0.3699, 0.2076, 0.7302], ["Al", 0.434, 0.7414, 0.8894], ["O", 0.1327, 0.7925, 0.6555], ["O", 0.4569, 0.4183, 0.654], ["Be", 0.266, 0.141, 0.7058]]}, "definitions": "The barrier for holes is the channel's valence edge less the insulator's, and that for electrons is the insulator's conduction edge less the channel's. By our own rule, the glass's valence edge passes over one filled level for every 20 anions, which in oxides usually puts it 0.2 to 0.7 eV under the highest, and with nitrogen can put it further. Its conduction edge passes over up to as many empty levels that are spread over fewer than ten atoms.", "run_times": ["r²SCAN and HSE06 on the channel's crystal (4 atoms): 11 s on 16 vCPUs (Intel Xeon).", "melt, quench and vibrations of the glass with PET-MAD, 6 runs (131 atoms): 3,506 to 3,653 s each on 4 vCPUs (AMD EPYC).", "r²SCAN relaxation of the glass in the DFT code, 6 runs (131 atoms): 141 to 347 s each on 16 vCPUs (AMD EPYC, Intel Xeon).", "levels of the glass in the DFT code, once with HSE06 and twice with dielectric-dependent PBE0, 6 runs (131 atoms): 194 to 247 s each on 16 vCPUs (AMD EPYC, Intel Xeon).", "melt and quench of the insulator on the channel with PET-MAD, 10 runs (315 atoms): 1,652 to 4,198 s each on 16 vCPUs (AMD EPYC).", "r²SCAN relaxation of the stack in the DFT code, 10 runs (405 atoms): 335 to 1,091 s each on 16 vCPUs (AMD EPYC, Intel Xeon)."]}